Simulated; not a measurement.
{"conductor": "Rh (fcc)", "boundary": "Σ11 (113)[1-10] symmetric tilt boundary", "disorientation_deg": 50.5, "guest": "S", "series": ["The resistance that guests add to the Σ11 (113)[1-10] symmetric tilt boundary of Rh (fcc)", "The resistance that S adds to conductors' grain boundaries"], "method": "Landauer transmission at zero bias between two semi-infinite perfect crystals, from plane-wave PAW DFT in our DFT code, in r²SCAN, PBEsol and LAK (the meta-GGA of Lebeda, Aschebrock and Kümmel), all on one structure. The junction's potential comes from a slab of 46 atoms, with about 15 Å or more of each crystal, k-points that span 38 Å or more, a Gaussian smearing of 0.1 eV and no search for lower electronic states. Each crystal's potential comes from a bulk run of its own. The plane waves fade out smoothly around 450 eV in r²SCAN, 360 eV in PBEsol and 570 eV in LAK. The conductance per area, G, is averaged over the electrons' energies at 300 K, with the atoms at rest, and is summed over 1,140 inequivalent k-points in r²SCAN, which the program refined. With G₁ and G₂ the perfect crystals' ballistic conductances, the specific resistance is 1/G − (1/G₁ + 1/G₂)/2, a formula that takes the arriving electrons' directions to be randomised. 1 fΩ m² is 10⁻¹⁵ Ω m². Those sizes and methods are of the cell with 8.35 guests per nm². The clean boundary has the same cutoffs, in its own repeat.", "structure_found_by": "The clean boundary is flat, ordered and at 0 K. 3,020 trials on interatomic potentials, ranked by the learned potential PET-MAD, proposed its forms. r²SCAN relaxed the best in a periodic bicrystal, whose boundaries are about 14 Å apart, and this is the lowest that ended soundly, or the simplest that ties with it. It was then set between two perfect crystals at r²SCAN's lattice, which were held at the offset of that bicrystal's grains, and r²SCAN relaxed the 22 Å between them again, in a slab with about 7 Å or more of each. At 1.19 guests per nm², a learned potential proposed the guest's sites, r²SCAN relaxed 7 of them, and the lowest sound one was taken. Each denser cell starts from that site in a smaller repeat, with no new search, so it needn't be the lowest form at its coverage, and whether it would form wasn't calculated. Every cell was relaxed as a bicrystal with guests at one of its two boundaries, whose grains could part and slide, and then between perfect crystals as the clean one was. The guests are an ordered array, and not a random one. The dilute guest had no moment over 0.1 μB, so no cell has spin.", "tests": "On 15 ordered grain boundaries in 11 conductors, 25 Å of each crystal in the slab changed the resistance by at most 0.5%. Relaxing a region about 10 Å thicker around each of those boundaries changed its resistance by at most 2%. As a second code, SIESTA with TBtrans repeated 200 of our smaller ordered boundaries in PBEsol, on the same structures and by the same formula. Of those, 95 had a guest, and 183 were drawn at random. It gave no result on 2 more. Our DFT code's whole resistance differed from SIESTA's by a median 1.3%, and by at most 20%. In seven null tests, in which the guest was the host's own atom in a shaken supercell, the resistance came within 1.5% of the clean boundary's, and our margin for a real change is twice that. Without the refined run, what the guests add in the main method moved by a median 0.2% of the clean boundary's resistance, and by at most 3%, in 51 cells of 19 cases. A null test at copper's coherent twin was then 3.6% off, so without that run the margin is 7% at a boundary that reflects under a tenth.", "lab_check": "We found no usable measurement of what a known amount of an impurity adds to a boundary's resistance. On elemental metals' clean boundaries this method missed its lab check, as in earlier studies, since real polycrystals resisted up to several times as much.", "the_dilute_site": {"about": "In r²SCAN, PBEsol and RPBE, on r²SCAN's structures, scaled to each method's lattice, at a fixed length and at 0 K. A negative energy favours the boundary over the guest's lowest site in the bulk. In 20 tests, twice the area moved such an energy by about 0.04 eV on average (3 to 6% of the mean size), and by 0.2 eV at most. The lab check above isn't of these energies.", "sort": "an added atom", "distance_from_the_boundary's_plane_A": 0.0, "segregation_energy_eV": {"r²SCAN": -0.64, "PBEsol": -0.68, "RPBE": -0.64}}, "by_coverage": [{"guests_per_nm2": 1.19, "guests'_spacing_along_their_rows_and_between_those_A": [8.9, 9.4], "doubts": ["Some of these results are doubtful; see the notes after them."], "results": {"r²SCAN": {"specific_resistance_fOhm_m2": 0.233, "conductance_per_fOhm_m2": 1.523, "perfect_crystal's_ballistic_conductance_per_fOhm_m2": 2.36, "percent_of_channels_reflected": 35.5, "program's_estimate_of_the_k_sum's_error_in_the_conductance_percent": 0.8}, "PBEsol": {"specific_resistance_fOhm_m2": 0.239, "conductance_per_fOhm_m2": 1.503, "perfect_crystal's_ballistic_conductance_per_fOhm_m2": 2.35, "percent_of_channels_reflected": 36.0, "program's_estimate_of_the_k_sum's_error_in_the_conductance_percent": 0.9}, "LAK": {"specific_resistance_fOhm_m2": 0.227, "conductance_per_fOhm_m2": 1.541, "perfect_crystal's_ballistic_conductance_per_fOhm_m2": 2.37, "percent_of_channels_reflected": 35.1, "program's_estimate_of_the_k_sum's_error_in_the_conductance_percent": 0.8}}, "clean_boundary's_specific_resistance_fOhm_m2": {"r²SCAN": 0.194, "PBEsol": 0.201, "LAK": 0.186}, "added_resistance_fOhm_m2": {"r²SCAN": 0.039, "PBEsol": 0.038, "LAK": 0.041}, "added_as_percent_of_the_clean": {"r²SCAN": 20, "PBEsol": 19, "LAK": 22}, "agreement": "All 3 methods with a value have it raise the resistance, by 19% to 22%.", "in_r²SCAN": {"guest's_neighbours_within_1.25_times_its_shortest_bonds_A": {"Rh": [2.18, 2.18, 2.21, 2.21, 2.21, 2.21, 2.66, 2.66]}, "widening_over_the_clean_boundary_A": 0.1, "grains'_slide_from_the_start_A": 0.0, "largest_change_in_a_distance_under_3.5_A_from_the_start_A": 0.02, "guest's_Bader_charge_e": -0.32}, "notes_on_the_results": {"doubts": ["In r²SCAN and PBEsol and LAK this cell or the clean one lacks the second, refined self-consistent run, so their difference is less sure."]}}, {"guests_per_nm2": 2.78, "guests'_spacing_along_their_rows_and_between_those_A": [6.0, 6.0], "doubts": ["Some of these results are doubtful; see the notes after them."], "results": {"r²SCAN": {"specific_resistance_fOhm_m2": 0.314, "conductance_per_fOhm_m2": 1.356, "perfect_crystal's_ballistic_conductance_per_fOhm_m2": 2.36, "percent_of_channels_reflected": 42.5, "program's_estimate_of_the_k_sum's_error_in_the_conductance_percent": 0.8}, "PBEsol": {"specific_resistance_fOhm_m2": 0.315, "conductance_per_fOhm_m2": 1.348, "perfect_crystal's_ballistic_conductance_per_fOhm_m2": 2.34, "percent_of_channels_reflected": 42.5, "program's_estimate_of_the_k_sum's_error_in_the_conductance_percent": 0.8}, "LAK": {"specific_resistance_fOhm_m2": 0.312, "conductance_per_fOhm_m2": 1.368, "perfect_crystal's_ballistic_conductance_per_fOhm_m2": 2.38, "percent_of_channels_reflected": 42.6, "program's_estimate_of_the_k_sum's_error_in_the_conductance_percent": 0.8}}, "clean_boundary's_specific_resistance_fOhm_m2": {"r²SCAN": 0.194, "PBEsol": 0.201, "LAK": 0.186}, "added_resistance_fOhm_m2": {"r²SCAN": 0.12, "PBEsol": 0.114, "LAK": 0.126}, "added_as_percent_of_the_clean": {"r²SCAN": 62, "PBEsol": 57, "LAK": 68}, "agreement": "All 3 methods with a value have it raise the resistance, by 57% to 68%.", "in_r²SCAN": {"guest's_neighbours_within_1.25_times_its_shortest_bonds_A": {"Rh": [2.17, 2.17, 2.2, 2.2, 2.2, 2.2]}, "widening_over_the_clean_boundary_A": 0.28, "grains'_slide_from_the_start_A": 0.0, "largest_change_in_a_distance_under_3.5_A_from_the_start_A": 0.23, "guest's_Bader_charge_e": -0.29}, "notes_on_the_results": {"doubts": ["In r²SCAN and PBEsol and LAK this cell or the clean one lacks the second, refined self-consistent run, so their difference is less sure."]}}, {"guests_per_nm2": 8.35, "guests'_spacing_along_their_rows_and_between_those_A": [2.7, 4.5], "doubts": ["Some of these results are doubtful; see the notes after them."], "results": {"r²SCAN": {"specific_resistance_fOhm_m2": 0.513, "conductance_per_fOhm_m2": 1.067, "perfect_crystal's_ballistic_conductance_per_fOhm_m2": 2.36, "percent_of_channels_reflected": 54.7, "program's_estimate_of_the_k_sum's_error_in_the_conductance_percent": 0.7}, "PBEsol": {"specific_resistance_fOhm_m2": 0.517, "conductance_per_fOhm_m2": 1.06, "perfect_crystal's_ballistic_conductance_per_fOhm_m2": 2.35, "percent_of_channels_reflected": 54.8, "program's_estimate_of_the_k_sum's_error_in_the_conductance_percent": 0.8}, "LAK": {"specific_resistance_fOhm_m2": 0.508, "conductance_per_fOhm_m2": 1.078, "perfect_crystal's_ballistic_conductance_per_fOhm_m2": 2.39, "percent_of_channels_reflected": 54.8, "program's_estimate_of_the_k_sum's_error_in_the_conductance_percent": 0.7}}, "clean_boundary's_specific_resistance_fOhm_m2": {"r²SCAN": 0.194, "PBEsol": 0.201, "LAK": 0.186}, "added_resistance_fOhm_m2": {"r²SCAN": 0.319, "PBEsol": 0.316, "LAK": 0.322}, "added_as_percent_of_the_clean": {"r²SCAN": 164, "PBEsol": 157, "LAK": 173}, "agreement": "All 3 methods with a value have it raise the resistance, by 157% to 173%.", "in_r²SCAN": {"guest's_neighbours_within_1.25_times_its_shortest_bonds_A": {"Rh": [2.26, 2.33, 2.33, 2.38, 2.38], "S": [2.69, 2.69]}, "widening_over_the_clean_boundary_A": 1.0, "grains'_slide_from_the_start_A": 0.81, "largest_change_in_a_distance_under_3.5_A_from_the_start_A": 1.02, "guest's_Bader_charge_e": -0.28}, "notes_on_the_results": {"doubts": ["From its start at the searched site the grains slid by 0.8 Å, and neighbours' distances changed by up to 1.0 Å. So the boundary has changed its form, and the added resistance includes that.", "In r²SCAN and PBEsol and LAK this cell or the clean one lacks the second, refined self-consistent run, so their difference is less sure."]}}], "the_boundary": {"about": "In r²SCAN, for the clean boundary in the periodic bicrystal. A bond joins atoms within 3.24 Å. An atom is disturbed if its neighbours lie, as a root mean square, over a tenth of the shortest bond from their places in either grain.", "lattice_constants_A": [3.801, 3.801, 3.801], "energy_J_m2": 0.515, "excess_volume_A3_per_A2": 0.12, "repeat's_area_A2": 12.0, "the_boundary's_plane_is": "a mirror", "disturbed_atoms_per_nm2": 25.0, "net_bonds_missing_per_nm2": 8.3, "shortest_distances_A": {"bicrystal": {"Rh–Rh": 2.53}, "bulk": {"Rh–Rh": 2.69}}}, "structure_at_8.35_guests_per_nm2": {"guest's_place_among_the_atoms_between_counted_from_0": 10, "repeat_in_the_plane_A": [[2.6874, 0.0, 0.0], [1.3437, 4.4566, 0.0]], "lower_crystal": {"fills_the_heights_below_A": 2.927, "vectors_A": [[-2.6874, 0.0, 0.0], [1.3437, -4.4566, 0.0], [1.3437, -2.0257, 1.1459]], "atoms_A": [["Rh", 1.342, -0.021, 6.938]]}, "atoms_between_A": [["Rh", 1.342, 1.6, 3.508], ["Rh", 1.342, 4.032, 4.65], ["Rh", 2.685, 2.009, 5.798], ["Rh", 2.685, 4.445, 6.944], ["Rh", 1.342, 2.417, 8.093], ["Rh", 2.685, 0.379, 9.233], ["Rh", 2.685, 2.813, 10.366], ["Rh", 1.342, 0.806, 11.523], ["Rh", 1.342, 3.217, 12.632], ["Rh", 2.685, 1.181, 13.852], ["S", 2.685, 4.119, 15.006], ["Rh", 1.342, 2.408, 15.965], ["Rh", 1.342, 0.004, 17.237], ["Rh", 2.685, 1.99, 18.367], ["Rh", 1.342, 4.017, 19.521], ["Rh", 1.342, 1.602, 20.654], ["Rh", 2.685, 3.626, 21.807], ["Rh", 2.685, 1.194, 22.945], ["Rh", 1.342, 3.222, 24.094], ["Rh", 1.342, 0.791, 25.238]], "upper_crystal": {"fills_the_heights_above_A": 25.818, "vectors_A": [[2.6874, 0.0, 0.0], [-1.3437, 4.4566, 0.0], [-1.3437, 2.0257, 1.1459]], "atoms_A": [["Rh", 1.342, -0.829, 21.807]]}}, "run_times": ["r²SCAN relaxation between two leads, in our DFT code, 2 runs (31 to 32 atoms): 23 to 280 s each on 16 vCPUs (AMD EPYC, Intel Xeon).", "r²SCAN relaxation of a bicrystal and its third vector, in our DFT code (169 atoms): 157 s on 32 vCPUs (AMD EPYC).", "r²SCAN relaxation of a bicrystal and its third vector, in our DFT code (168 atoms): 12 s on one H200.", "r²SCAN relaxation between two leads, in our DFT code (204 atoms): 29 s on one H100.", "r²SCAN transmission in our DFT code, 2 runs (136 to 302 atoms): 113 to 481 s each on one H100.", "PBEsol transmission in our DFT code, 2 runs (136 to 302 atoms): 105 to 434 s each on one H100.", "LAK transmission in our DFT code, 2 runs (136 to 302 atoms): 114 to 599 s each on one H100.", "r²SCAN transmission in our DFT code, 2 runs (45 to 46 atoms): 220 to 528 s each on 16 vCPUs (AMD EPYC).", "PBEsol transmission in our DFT code, 2 runs (45 to 46 atoms): 191 to 329 s each on 16 vCPUs (AMD EPYC).", "LAK transmission in our DFT code, 2 runs (45 to 46 atoms): 587 to 866 s each on 16 vCPUs (AMD EPYC, Intel Xeon).", "r²SCAN relaxation of a bicrystal and its third vector, in our DFT code, 4 runs (24 to 73 atoms): 20 to 217 s each on 16 vCPUs (AMD EPYC).", "r²SCAN relaxation between two leads, in our DFT code (94 atoms): 444 s on 32 vCPUs (Intel Xeon)."]}